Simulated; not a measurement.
{"formula": "Ca2Co2O5", "space_group": "P2/c", "property": "refractive index and optical absorption", "method": {"name": "r²SCAN+U by independent particles, moved to HSE06's gap, without excitons, local fields, phonons or spin–orbit coupling", "program": "dft", "known_error": "We have no test on magnets, and in our tests on 54 other crystals with direct gaps over 1.2 eV, it missed the refractive index measured below the gap by 3% on average."}, "notes": ["The onsets share the error of HSE06's gap. In our tests on 44 magnetic insulators of 3d metals, HSE06 missed the measured gap, mostly an edge of absorption, by 0.7 eV on average, and was usually too wide.", "The remaining notes are on the crystal's structure and ground state.", "A non-collinear magnetic order, of which none was calculated, may be lower.", "In our tests on oxides, the gap in r²SCAN with a U missed measured ones by 0.5 eV on average, and was about as often too wide as too narrow.", "r²SCAN+U can choose the wrong magnetic order, or give one to a crystal that really has none."], "caution": "Some of these results are doubtful; see the notes after them.", "values": {"refractive_index_at_long_wavelengths": 2.17, "electronic_permittivity": 4.72, "refractive_index_at_589_nm": 2.33, "birefringence_at_long_wavelengths": 0.039, "birefringence_at_589_nm": 0.007, "abbe_number": null, "onset_of_direct_absorption_at_1_per_μm_eV": 2.48, "onset_above_band_gap_eV": 0.16, "onset_of_direct_absorption_at_10_per_μm_eV": 3.56, "direct_absorption_at_589_nm_per_μm": 0, "efficiency_of_an_ideal_solar_cell_0.5_μm_thick_by_direct_absorption_percent": 11.8}, "structure": {"cell": {"a": 14.811, "b": 5.333, "c": 11.049, "beta": 90.05}, "sites": [["Ca", "4g", 0.1086, 0.0202, 0.2403], ["Ca", "4g", 0.1092, 0.486, 0.0096], ["Ca", "4g", 0.3911, 0.0212, 0.2402], ["Ca", "4g", 0.3916, 0.4874, 0.0098], ["Co", "2a", 0, 0, 0], ["Co", "2d", 0.5, 0, 0], ["Co", "2e", 0, 0.5066, 0.25], ["Co", "2f", 0.5, 0.5104, 0.25], ["Co", "4g", 0.2501, 0.4466, 0.7793], ["Co", "4g", 0.2501, 0.0454, 0.4719], ["O", "4g", 0.0113, 0.2308, 0.8737], ["O", "4g", 0.0159, 0.2701, 0.3774], ["O", "4g", 0.1395, 0.4958, 0.2177], ["O", "4g", 0.1405, 0.0247, 0.0328], ["O", "4g", 0.2497, 0.0881, 0.8093], ["O", "4g", 0.2504, 0.4046, 0.4391], ["O", "4g", 0.3606, 0.4965, 0.2177], ["O", "4g", 0.3599, 0.025, 0.0321], ["O", "4g", 0.4844, 0.2639, 0.3754], ["O", "4g", 0.4888, 0.2317, 0.8726]], "relaxed_in": "r²SCAN+U (U = 2.3 eV on Co)", "starting_structure": "a calculated one from the Materials Project"}, "ground_state": {"method": "r²SCAN+U", "program": "dft", "energy_above_hull_meV_per_atom": 61, "magnetic_order": "ferrimagnetic", "kind_of_order_is_decided_in_this_method": false}, "notes_on_the_results": {"notes": ["Every transition is moved up by 1.25 eV, which makes the least direct gap 2.42 eV, as in HSE06. The band gap in HSE06 is 2.32 eV, and without a phonon or the flip of a spin nothing is absorbed between the two.", "The transition across r²SCAN+U's least direct gap, at Γ, is forbidden or nearly so: its Kane energy 2|p|²/m is under 0.01 eV. The first transition at that point whose mean Kane energy is 1 eV or more lies 1.23 eV higher.", "Some polarisation reaches 1 per μm at 2.45 eV, and at 2.97 eV all of them do, a spread of 0.52 eV. The first polarisation lies along b and the last nearly perpendicular to the bc plane, 90° apart.", "Up to 9 eV, the mean ε₂, smoothed by 0.1 eV, has a peak of 5.9 at 4.8 eV.", "The mean index rises by 0.2094 from 656 to 486 nm, for an Abbe number of 6.3, which doesn't count, since the crystal absorbs at or near those wavelengths.", "Sunlight (AM1.5G) offers 8.7 mA/cm² above the band gap of 2.32 eV, of which a film 500 nm thick on a mirror, with no reflection at its front, absorbs 6.4 by direct transitions. With only the radiative loss of a perfect absorber with that gap, a film's efficiency would be 11.8%. That is as uncertain as the absorption near the edge.", "The shift exceeds the gap that it corrects, so the strength of the absorption near the edge is uncertain. Where that absorption is strong, the index is uncertain too, even at long wavelengths. In a magnet one shift for all transitions is crude, and those within an ion's own shell, which colour many such crystals, are missing.", "The remaining notes are on the crystal's structure and ground state.", "The crystal's structure is within 0.1 Å of space group Pbcm.", "The magnetic order is undecided, since the runs disagree on how the lowest states rank. Its opposed Co moments are equal, as in an antiferromagnet, and it counts as ferrimagnetic only because no symmetry relates their sites."]}, "run_times": {"this_property": ["HSE06 single point with band energies (72 atoms, 6 k-points, bands at 3 k-points, spin-polarised): 2.4 min on 32 vCPUs (AMD EPYC).", "r²SCAN+U single point with independent-particle optics (72 atoms, 48 k-points, 24-point k-mesh for the optics, 691 bands, k·p interpolation between the k-points, spin-polarised): 8.8 min on 16 vCPUs (AMD EPYC).", "r²SCAN+U single point with independent-particle optics (72 atoms, 48 k-points, 1 k-point for the optics, 249 empty bands, spin-polarised): 13 min on 16 vCPUs (AMD EPYC).", "Together these used 7.1 vCPU-hours."]}}